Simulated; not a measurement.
{"formula": "MoO2ICl", "space_group": "Cc", "property": "band gap", "method": {"name": "HSE06, without phonons or spin–orbit coupling, but for the values that name the coupling", "program": "dft", "known_error": "We have no test on such crystals, and in our tests on other compounds of early transition metals HSE06 was usually wider than the measured gap, mostly an edge of absorption, by 0.4 to 1.0 eV."}, "notes": ["HSE06's band edges were sought on its k-mesh, at points where the ground state's bands lie at or near their edges, and where its own levels pointed to a narrower gap. So a place that symmetry doesn't fix is usually taken from those bands, and is only rough.", "The change that spin–orbit coupling makes to the gap is from HSE06 made self-consistent with it.", "Coordinates of k are in the reciprocal axes of the conventional cell."], "values": {"band_gap_eV": 1.19, "gap_type": "indirect, but nearly direct", "valence_top_at": "Γ", "conduction_bottom_at": "near k = (0.12, 0.01, −0.21)", "least_direct_gap_eV": 1.22, "least_direct_gap_at": "near k = (0.11, 0, −0.17)", "band_gap_with_spin_orbit_eV": 1.03, "gap_type_with_spin_orbit": "direct, or nearly so", "least_direct_gap_with_spin_orbit_eV": 1.03}, "structure": {"cell": {"a": 15.776, "b": 4.03, "c": 7.332, "beta": 103.43}, "sites": [["Mo", "4a", 0, 0.0928, 0], ["O", "4a", 0.0011, -0.0002, 0.7504], ["O", "4a", 0.0016, 0.4854, 0.5007], ["I", "4a", 0.1745, -0.0061, 0.5869], ["Cl", "4a", 0.3504, 0.4987, 0.9249]], "relaxed_in": "r²SCAN+rVV10", "starting_structure": "a calculated one from the Open Quantum Materials Database"}, "ground_state": {"method": "r²SCAN+rVV10", "program": "dft", "energy_above_hull_meV_per_atom": 22, "band_gap_eV": 0.85, "band_gap_with_spin_orbit_eV": 0.72, "magnetic_order": "none"}, "notes_on_the_results": {"notes": ["At their nearest, the two edges' k-points lie 0.18 Å⁻¹ apart."]}, "run_times": {"this_property": ["HSE06 single point with band energies, 2 runs (10 atoms): 21 s (16 k-points, bands at 2 k-points) and 64 s (80 k-points, bands at 8 k-points) on 16 vCPUs (Intel Xeon).", "HSE06 single point (10 atoms, 80 k-points): 29 s on 16 vCPUs (Intel Xeon).", "HSE06+SOC single point with band energies (10 atoms, 16 k-points, bands at 2 k-points): 2.8 min on 16 vCPUs (Intel Xeon).", "Together these used 76 vCPU-minutes."]}}